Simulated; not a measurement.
{"formula": "VPd3Pt3", "space_group": "P6_3/m", "property": "relaxed structure and formation energy", "method": {"name": "r²SCAN", "program": "dft", "known_error": "On alloys and other crystals with few anions or none in our tests, it missed measured formation enthalpies by 0.05 eV per atom and volumes by 1.5% on average. Its competing phases and elements may have used any of our builds. Put on one zero, their energies agreed within 0.13 meV per atom in nine of ten, but about one magnetic run in fifty ended in another state."}, "notes": ["A learned potential took the relaxation's first steps, and DFT finished it. No distortion of lower symmetry was looked for, except any that an order of spins or orbitals brings, so the crystal may be unstable against one.", "The values with spin–orbit coupling rest on a further run, with no atom moved. All the others leave it out.", "The hull is built from a list of measured and predicted phases of these elements, in the same method. Most of those were relaxed by a learned potential and then loosely by DFT, which in a few left the potential's cell as it was.", "In our tests the cohesive energies of 22 transition metals missed by 0.4 eV per atom on average, and a compound carries its elements' errors in proportion.", "The states at the Fermi level are averaged over about 0.1 eV.", "The formation energy is relative to bcc V, fcc Pd (ferromagnetic in r²SCAN, unlike the real metal; the moments lower that metal by about 10 meV per Pd atom) and fcc Pt.", "Our list of phases has no other structure of this formula, so none was compared.", "This is the lowest state found from eight collinear starts."], "values": {"formation_energy_eV_per_atom": -0.284, "energy_above_hull_meV_per_atom": 27, "cohesive_energy_eV_per_atom": 5.14, "band_gap_eV": 0.0, "states_at_fermi_level_per_eV_per_atom": 0.71, "unenhanced_sommerfeld_coefficient_mJ_per_K2_per_mol_of_atoms": 1.67, "density_g_per_cm3": 15.39, "volume_Å3_per_atom": 14.72, "magnetic_order": "none", "formation_energy_with_spin_orbit_eV_per_atom": -0.278, "band_gap_with_spin_orbit_eV": 0.0, "states_at_fermi_level_with_spin_orbit_per_eV_per_atom": 0.71, "dimensions_of_bonding": 3, "is_polar": false, "nearest_neighbours_Å": {"V–Pd": 2.7, "Pd–Pt": 2.71}, "neighbours": {"V": "3 Pd at 2.70 Å and 9 Pt at 2.75 Å [anticuboctahedron]", "Pd": "1 V at 2.70 Å, 5 Pt at 2.71 to 2.82 Å and 6 Pd (4 at 2.77 and 2 at 2.81 Å) [anticuboctahedron]", "Pt": "5 Pd at 2.71 to 2.82 Å, 4 Pt (2 at 2.74 and 2 at 2.75 Å) and 3 V at 2.75 Å [anticuboctahedron]"}, "lowest_mixture_of_other_formulas": [{"formula": "VPd4Pt3", "space_group": "Immm", "share_of_atoms": 0.857, "formation_energy_eV_per_atom": -0.276, "structure_is_from": "Alexandria"}, {"formula": "VPt3", "space_group": "Pm-3m", "share_of_atoms": 0.143, "formation_energy_eV_per_atom": -0.524, "structure_is_from": "the Materials Project"}], "energy_above_that_mixture_meV_per_atom": 27}, "structure": {"cell": {"a": 7.288, "c": 4.481}, "sites": [["V", "2c", "1/3", "2/3", 0.25], ["Pd", "6h", 0.0575, 0.2456, 0.25], ["Pt", "6h", 0.4776, 0.3824, 0.25]], "relaxed_in": "r²SCAN", "before_relaxation": {"source": "a calculated one from the Alexandria database", "space_group": "P6_3/m", "cell": {"a": 7.352, "c": 4.517}, "sites": [["V", "2c", "1/3", "2/3", 0.25], ["Pd", "6h", 0.057, 0.2456, 0.25], ["Pt", "6h", 0.478, 0.3828, 0.25]]}}, "run_times": {"relaxation_and_ground_state": ["The learned potential PET-OMat, first guess at the structure, which DFT may not use (14 atoms): 13 s on 4 vCPUs (AMD EPYC).", "r²SCAN single point, 3 runs (14 atoms): from 21 s (324 k-points, light settings) to 50 s (80 k-points, spin-polarised) on 4 vCPUs (Intel Xeon), summing to 95 s.", "r²SCAN single point, 11 runs: from 7 s (14 atoms, 539 k-points) to 2.9 min (28 atoms, 288 k-points, spin-polarised) on 16 vCPUs, summing to 14 min.", "r²SCAN relaxation, 2 runs (14 atoms, 225 k-points, spin-polarised, 5 steps): 16 to 20 s each on 16 vCPUs.", "r²SCAN single point with band energies (14 atoms, 324 k-points, bands at 146 k-points): 23 s on 16 vCPUs (Intel Xeon).", "r²SCAN single point with density of states (14 atoms, 112 k-points, 896-point k-mesh for the density of states): 8 s on 16 vCPUs (AMD EPYC).", "r²SCAN+SOC single point with density of states (14 atoms, 112 k-points, 896-point k-mesh for the density of states): 49 s on 16 vCPUs (Intel Xeon).", "Together these used 4.2 vCPU-hours."]}}